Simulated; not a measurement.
{"formula": "In4GeS3", "space_group": "Pmmn", "property": "electric field gradients and quadrupole couplings", "method": {"name": "r²SCAN+rVV10", "program": "dft", "known_error": "In our tests on 74 crystals, 83 quadrupole couplings of various elements lay typically 10% from the measured ones, and within 25% four times in five, though small ones can be far off."}, "notes": ["The gradients are for atoms at rest. Vzz is the tensor's principal value of largest size. A coupling is the size of eQVzz/h, for the isotope's tabulated quadrupole moment Q (Stone, IAEA, INDC(NDS)-0833, 2021). A site's number counts its element's sites in the structure's order.", "Spin–orbit coupling is left out, which can move the gradients at and beside In. In our tests it moved some heavy elements' by next to nothing, and Bi's in Bi₂Se₃ by over half."], "caution": "Some of these results are doubtful; see the notes after them.", "structure": {"origin_choice": 2, "cell": {"a": 5.562, "b": 8.471, "c": 8.628}, "sites": [["In", "2a", 0.25, 0.25, 0.1874], ["In", "2b", 0.25, 0.75, 0.1285], ["In", "4e", 0.25, 0.0239, 0.6604], ["Ge", "2a", 0.25, 0.25, 0.8748], ["S", "2b", 0.25, 0.75, 0.7927], ["S", "4e", 0.25, -0.0035, 0.3605]], "relaxed_in": "r²SCAN+rVV10", "starting_structure": "a calculated one from the Alexandria database"}, "values": {"sites": {"In1": {"Vzz_1e21_V_per_m2": -8.68, "asymmetry": 0.46, "Vzz_axis": "along c (towards a neighbouring Ge)", "isotope": "115In", "quadrupole_coupling_size_MHz": 162, "highest_NQR_line_MHz": 26.5}, "In2": {"Vzz_1e21_V_per_m2": -22.9, "asymmetry": 0.12, "Vzz_axis": "along a (towards a neighbouring Ge)", "isotope": "115In", "quadrupole_coupling_size_MHz": 427, "highest_NQR_line_MHz": 71.1}, "In3": {"Vzz_1e21_V_per_m2": -12.1, "asymmetry": 0.52, "Vzz_axis": "towards a neighbouring Ge", "isotope": "115In", "quadrupole_coupling_size_MHz": 225, "highest_NQR_line_MHz": 36.7}, "Ge": {"Vzz_1e21_V_per_m2": 2.85, "asymmetry": 0.01, "isotope": "73Ge", "quadrupole_coupling_size_MHz": 13.5, "highest_NQR_line_MHz": 2.25}, "S1": {"Vzz_1e21_V_per_m2": -2.26, "asymmetry": 0.99, "isotope": "33S", "quadrupole_coupling_size_MHz": 3.79, "highest_NQR_line_MHz": 2.18}, "S2": {"Vzz_1e21_V_per_m2": 4.46, "asymmetry": 0.03, "isotope": "33S", "quadrupole_coupling_size_MHz": 7.48, "highest_NQR_line_MHz": 3.74}}}, "ground_state": {"method": "r²SCAN+rVV10", "program": "dft", "energy_above_hull_meV_per_atom": 125, "magnetic_order": "none"}, "notes_on_the_results": {"notes": ["By Löwdin's projections, In1's p orbital along the axis of Vzz holds 0.54 electrons, and the two across it 0.45 each on average; In2's p orbital along the axis of Vzz holds 0.59 electrons, and the two across it 0.37 each on average; In3's p orbital along the axis of Vzz holds 0.57 electrons, and the two across it 0.45 each on average. These counts move charge from anions to cations, so they compare only between sites with like neighbours, and to about 0.03 electron. In our tests such counts followed large changes of a gradient, but not always those of about 10%.", "At Ge, S1 and S2, a coarser mesh of k-points may change the gradient by up to a quarter, or by 0.04 × 10²¹ V/m² where it is small.", "Where the asymmetry is near 1, Vzz's sign and axis say little."]}, "run_times": {"this_property": ["r²SCAN+rVV10 single point with electric field gradients, 2 runs (16 atoms): 19 s (224 k-points) and 23 s (448 k-points) on 16 vCPUs (AMD EPYC).", "r²SCAN+rVV10 single point (16 atoms, 224 k-points): 26 s on 16 vCPUs (AMD EPYC).", "Together these used 18 vCPU-minutes."]}}